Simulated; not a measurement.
{"formula": "PdSeO4", "space_group": "C2/c", "property": "point defect", "of": {"defect": "interstitial O"}, "method": {"name": "HSE06 supercell at one k-point, with the atoms held where r²SCAN left them after a search in PBEsol, and corrected for its size", "program": "VASP 6.6.1, with our DFT code for the band gap and the permittivities, and pydefect 0.10.1 for the correction", "known_error": "This sort of defect wasn't checked systematically, but donors' levels deeper than 0.1 eV were 0.3 eV from measured ones on average, and anion vacancies' 0.5 eV."}, "notes": ["Charges from +2 to −2 were calculated, in a supercell of 48 atoms whose images lie 9.9 Å apart. There, at one mean-value k-point, away from Γ, VASP relaxed 17 defect structures with PBEsol, and then, with r²SCAN, the best at each charge that the defect held. A relaxation stops, often at its first step in the second functional, once it is predicted to gain under 4 meV more in the first or 8 meV in the second, and that gain is counted. One that runs out of steps may have up to 50 meV left. The size correction (after Kumagai and Oba) uses a static permittivity of 4.9 to 6.6 by axis.", "VASP then ran HSE06 on six of the defect's structures and on the perfect cell, with the atoms held. Those are the states that were stable in r²SCAN or might become so, and the hybrid hasn't tested any other charge. The valence-band top is the perfect cell's highest level, moved by r²SCAN's step from its k-point to the true top, and the gap of 3.3 eV is HSE06's by our DFT code.", "Each charge's spin was chosen at a k-point that splits degenerate levels, and in PBEsol unless another came close there, so a higher one may be the true one. Only its likeliest places were calculated, so a lower one may have been missed. Only the nearest neighbours are listed, so longer bonds may be left out.", "In such a compound of Pd, HSE06's gap may be too wide as well as too narrow, and the levels' depths err with it.", "The remaining notes are on the crystal's structure and ground state.", "In our tests on compounds of Rh, Ir, Pd, Pt or Au with oxygen or a halogen, the gap in r²SCAN was typically 30 to 50% narrower than HSE06's, which may itself be too wide."], "caution": "Some of these results are doubtful; see the notes after them.", "values": {"host_band_gap_eV": 3.3, "stable_charges": [0, -1], "further_charges_may_be_stable": true, "transition_levels": [{"charges": "0/-1", "above_valence_band_eV": 0.96, "below_conduction_band_eV": 2.35}]}, "structure": {"cell": {"a": 7.961, "b": 5.883, "c": 7.925, "beta": 96.81}, "sites": [["Pd", "4c", 0.25, 0.25, 0], ["Se", "4e", 0, 0.0712, 0.25], ["O", "8f", 0.0186, 0.2311, 0.0799], ["O", "8f", 0.1766, 0.0809, 0.7827]], "relaxed_in": "r²SCAN", "starting_structure": "a calculated one from the Materials Project"}, "ground_state": {"method": "r²SCAN", "program": "our DFT code", "energy_above_hull_meV_per_atom": 77, "magnetic_order": "none"}, "notes_on_the_results": {"notes": ["A charge of +1 isn't counted, since its last carriers may belong to the host, and stay near the defect only in so small a cell. But it may be a real state of the defect.", "As the Fermi level rises through the gap, the defect's charge seems to go from +1 to 0, then −1. (+1/0) isn't settled, and came out 0.36 eV above the valence-band top and 2.95 eV below the conduction-band bottom. (0/−1) lies 0.96 eV above the valence-band top and 2.35 eV below the conduction-band bottom.", "Counting from the valence-band top, the study from r²SCAN's energies, in the same gap, has (0/−1) at 1.50 eV; (−1/−2) at 3.14 eV.", "At a charge of −1, with one unpaired electron and 89% of the atoms' spin on two O, it has 1 O at 1.31 Å, and one O atom has moved 1.3 Å off its site. At a charge of 0, it has 1 O at 1.31 Å, and one O atom has moved 1.2 Å off its site. At a charge of +1, with one unpaired electron and 66% of the atoms' spin on two Pd and two O, it has 1 O at 1.30 Å, and one O atom has moved 1.2 Å off its site.", "At a charge of 0, HSE06 leaves a force of 2.0 eV/Å, net of any in the perfect cell, on an atom, so that state might gain up to some tenths of an eV by relaxing.", "The remaining notes are on the crystal's structure and ground state.", "Learned potentials relaxed some other structures of this formula and put them higher, and DFT didn't calculate them, so one may still be lower."]}, "run_times": {"this_property": ["Our DFT code, r²SCAN single point (12 atoms, 48 k-points): 10 s on 4 vCPUs (Intel Xeon Platinum 8488C).", "Our DFT code, HSE06 single point with band energies (12 atoms, 48 k-points, bands at 6 k-points): 73 s on 16 vCPUs (AMD EPYC).", "Our DFT code, r²SCAN single point with band energies (12 atoms, 108 k-points, bands at 4 k-points): 9 s on 4 vCPUs (AMD EPYC).", "Our DFT code, r²SCAN DFPT Γ-point phonons, permittivity and Born charges with their ground state (12 atoms, 96 k-points, further k-points of its own for the field's response): 41 s on 16 vCPUs (Intel Xeon).", "pydefect, finite-size charge corrections, 29 runs: 2 to 3 s each on 4 vCPUs, summing to 79 s.", "Its runs, timed or not, include those on the perfect crystal, and the semilocal search for the defect's structures."]}}